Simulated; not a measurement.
{"formula": "Hf4Nb2Sn3C3", "space_group": "C2/c", "property": "Bader charges", "method": {"name": "r²SCAN, with Bader's analysis of the density", "program": "our DFT code", "known_error": "In our tests on over 100 crystals, our DFT code's and VASP's mean charges of an element differed by 0.01 e in the median, and by about 0.3 e at most, in perchlorates, where our DFT code's match a calculation with all the electrons."}, "notes": ["A Bader charge is not an oxidation state: in a salt it's usually smaller, and in an alloy it also counts how the atoms share the space.", "Our own script averages the atoms' charges, and gives any maximum of the density on a bond between two like atoms of a non-metal or metalloid to those atoms.", "Electrons between the atoms, as in an electride, count as an atom's unless the density has a maximum there.", "The values leave out spin–orbit coupling.", "The remaining notes are on the crystal's structure and ground state.", "r²SCAN puts grey tin, the reference for Sn, about 0.1 eV per atom too far below white tin, the metal (against the real difference in Mehl et al., arXiv:2010.07168). So a metal's formation energy can be about 0.1 eV too high for each Sn atom, as our fit to measured intermetallics also finds, with a wide scatter. That changes its energy above the hull only where elemental Sn is a competing phase."], "structure": {"cell": {"a": 9.821, "b": 5.682, "c": 14.743, "beta": 102.8}, "sites": [["Hf", "8f", 0.1121, 0.0817, 0.0871], ["Hf", "8f", 0.2202, 0.0844, 0.4129], ["Nb", "8f", 0.0575, 0.4153, 0.9178], ["Sn", "4e", 0, 0.9041, 0.25], ["Sn", "8f", 0.1608, 0.4227, 0.2496], ["C", "4c", 0.25, 0.25, 0], ["C", "8f", 0.0832, 0.2504, 0.5]], "relaxed_in": "r²SCAN", "starting_structure": "a calculated one from the Open Quantum Materials Database"}, "values": {"mean_charges_e": {"Hf": 1.64, "Nb": 1.21, "Sn": -0.88, "C": -2.12}, "mean_basin_volumes_Å3": {"Hf": 13.5, "Nb": 14.7, "Sn": 25.9, "C": 13.2}}, "ground_state": {"method": "r²SCAN", "program": "our DFT code", "energy_above_hull_meV_per_atom": 8, "magnetic_order": "none"}, "run_times": {"this_property": ["Our DFT code, r²SCAN single point with Bader charges (24 atoms, 243 k-points): 60 s on 16 vCPUs (Intel Xeon)."]}}